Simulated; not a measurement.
{"formula": "AlCr5Se8", "space_group": "F-43m", "property": "dielectric response", "method": {"name": "r²SCAN finite displacements for the vibrations and the Born charges, by forces and Berry phases, and HSE06 perturbation theory for the electronic permittivity, at 0 K, in its magnetic order", "program": "dft", "known_error": "In our tests of this method on magnetic insulators in which HSE06 gave a value, most of them with a U, the electronic permittivity was typically 5% from the measured one (12 crystals, whose mean errors reached 10%), and the static one typically 7% (15, many measured at room temperature, whose mean errors reached 21%)."}, "notes": ["Perturbation theory here doesn't take r²SCAN with spin, so the electronic permittivity is HSE06's, on the same structure.", "The indices and the reflectance, at normal incidence, hold well below the gap and above the vibrations, and the polarisability is by Clausius and Mossotti's relation.", "Tensors have x along a and y in the plane of a and b, and a Born tensor is that of the atom at its site's listed position, with a row for each direction of the field. An element's sites are numbered in the structure's order.", "The listed frequencies are harmonic, at Γ and transverse, with each degenerate set given once. Stability away from Γ wasn't calculated.", "The static permittivity is for a cell that keeps its shape, so it leaves out any part from a piezoelectric strain.", "The remaining notes are on the crystal's structure and ground state.", "r²SCAN can choose the wrong magnetic order, or give one to a crystal that really has none."], "caution": "Some of these results are doubtful; see the notes after them.", "values": {"static_permittivity": 14.1, "electronic_permittivity": 12.0, "ionic_permittivity": 2.05, "refractive_index": 3.47, "principal_refractive_indices": [3.466, 3.466, 3.466], "birefringence": 0.0, "reflectance_below_the_gap": 0.305, "electronic_polarisability_Å3_per_formula_unit": 55.9, "static_permittivity_tensor": [[14.1, 0, 0], [0, 14.1, 0], [0, 0, 14.1]], "electronic_permittivity_tensor": [[12.0, 0, 0], [0, 12.0, 0], [0, 0, 12.0]], "born_charges_e": [{"site": "Al", "mean": 3.26}, {"site": "Cr1", "mean": -0.56}, {"site": "Cr2", "mean": 1.66, "tensor": [[1.66, 0.44, 0.44], [0.44, 1.66, 0.44], [0.44, 0.44, 1.66]]}, {"site": "Se1", "mean": -0.17, "tensor": [[-0.17, 0.34, 0.34], [0.34, -0.17, 0.34], [0.34, 0.34, -0.17]]}, {"site": "Se2", "mean": -2.17, "tensor": [[-2.17, -0.32, -0.32], [-0.32, -2.17, -0.32], [-0.32, -0.32, -2.17]]}], "infrared_active_frequencies_cm-1": [104, 120, 171, 227, 256, 276, 322], "permittivity_that_each_adds": [0.05, 0.14, 0.23, 0.21, 0.4, 0.1, 0.91], "other_optical_frequencies_cm-1": [95, 133, 138, 145, 205, 218, 230, 234, 282], "highest_polar_longitudinal_frequency_cm-1": 335}, "structure": {"cell": {"a": 10.602}, "sites": [["Al", "4a", 0, 0, 0], ["Cr", "4c", 0.25, 0.25, 0.25], ["Cr", "16e", 0.6221, 0.6221, 0.6221], ["Se", "16e", 0.3851, 0.3851, 0.3851], ["Se", "16e", 0.8677, 0.8677, 0.8677]], "relaxed_in": "r²SCAN", "starting_structure": "a calculated one from the Alexandria database"}, "ground_state": {"method": "r²SCAN", "program": "dft", "energy_above_hull_meV_per_atom": 0, "magnetic_order": "ferromagnetic"}, "notes_on_the_results": {"notes": ["Of the 2.05 that the ions add to the mean permittivity, 0.91 comes from the vibration at 322 cm⁻¹ (kinetic energy 80% Al and 14% Se), 0.40 from that at 256 cm⁻¹ (73% Cr and 26% Se) and 0.23 from that at 171 cm⁻¹ (92% Se). The lowest vibration that adds 0.1 or more is at 120 cm⁻¹ (76% Se, 13% Al and 11% Cr), and adds 0.14. The polar vibrations' mean frequency, weighted by what each adds and taken over inverse squares, is 229 cm⁻¹. That leaves out those under 120 cm⁻¹, which together add only 0.05.", "The lowest optical vibration's kinetic energy is 70% Se and 30% Cr, and the highest one's 80% Al and 14% Se.", "Where the gap without exact exchange is narrow or closed, as it is here, HSE06's electronic permittivity can be far off.", "For comparison, the crystal was relaxed again and calculated wholly in PBEsol, with a U of 2.8 eV on Cr. Its volume there is 0.6% smaller. Its gap on the k-mesh is then 0.24 eV. That gives a mean electronic permittivity of 16.14 and a static one of 17.8, with the lowest vibration at 86 cm⁻¹. That relaxation, and any run in PBEsol with phonons or Berry phases, count in this record's times, but not in its values.", "The remaining notes are on the crystal's structure and ground state.", "Without a U, the gap in r²SCAN of a compound with moments on an open d shell can be several times too narrow."]}, "run_times": {"this_property": ["r²SCAN finite-difference Γ-point phonons with their ground state (14 atoms, 5×5×5 k-mesh, spin-polarised): 5.1 min on 16 vCPUs (Intel Xeon).", "r²SCAN single point with Berry-phase polarisation (14 atoms, 5×5×5 k-mesh, spin-polarised): 81 s on 4 vCPUs (Intel Xeon).", "r²SCAN single point with Berry-phase polarisation, 8 runs (14 atoms, 5×5×5 k-mesh, spin-polarised): 27 to 62 s each on 16 vCPUs, summing to 5.5 min.", "HSE06 single point (14 atoms, 3×3×3 k-mesh, spin-polarised): 93 s on 16 vCPUs (Intel Xeon).", "HSE06 DFPT permittivity and Born charges with their ground state (14 atoms, 3×3×3 k-mesh, further k-points of its own for the field's response, spin-polarised): 11 min on 32 vCPUs (Intel Xeon).", "PBEsol+U single point, 14 runs (14 atoms, spin-polarised): from 8 s (16 k-points, light settings) to 27 s (3×3×3 k-mesh) on 4 vCPUs (AMD EPYC), summing to 4.1 min.", "PBEsol+U search for the lowest filling of the orbitals, 2 runs (14 atoms, 2×2×2 k-mesh, spin-polarised, light settings): 6 to 11 s each on 4 vCPUs (AMD EPYC).", "PBEsol+U relaxation (14 atoms, 4×4×4 k-mesh, spin-polarised, 5 steps): 32 s on 4 vCPUs (AMD EPYC).", "PBEsol+U single point with band energies, 3 runs (14 atoms, 5×5×5 k-mesh, spin-polarised): from 27 s (bands at 12 k-points) to 49 s (bands at 33 k-points) on 4 vCPUs (AMD EPYC), summing to 1.8 min.", "PBEsol+U DFPT Γ-point phonons, permittivity and Born charges with their ground state (14 atoms, 5×5×5 k-mesh, further k-points of its own for the field's response, spin-polarised): 4.5 min on 16 vCPUs (Intel Xeon).", "Together these used 11 vCPU-hours."]}}